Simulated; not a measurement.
{"formula": "YSn2Te4", "space_group": "Cmcm", "property": "orbital make-up of the electronic states", "method": {"name": "r²SCAN+rVV10, with Löwdin's projections of the states", "program": "our DFT code", "known_error": "In our tests on 61 crystals, our DFT code and VASP agreed within 0.05 eV on a centre and 1 point on a share nine times in ten, but another choice of orbitals often changes a share by 10 to 60% of itself, and typically moves a centre by 0.1 eV, or by 0.3 for an early metal's d and 0.7 for a metal's p."}, "notes": ["Our DFT code projects the states on free atoms' orbitals, made orthogonal by Löwdin's method, and our own script averages over energy, so counts and shares are approximate.", "A shell's centre is the mean energy of the middle 80% of its filled states, over all its element's atoms, and its marks are the means around their 10% and 90% points. Its count includes its share of the bonds, so a formally empty shell has one too.", "Energies are from the Fermi level, and states are counted down to −17 eV. A shell may have gaps between its marks, so its centre is a mean and needn't be a level. Weight in a distant band can pull a mark far out, and the centre too.", "Densities of states are of both spins, and are converged to about 5%, except beside narrow peaks and in dips. Those at the Fermi level are averaged over about 0.1 eV, so beside a steep edge they take in its tail.", "The rest of the states lies in shells that aren't named, such as most elements' outer s, or in no orbital, as between the atoms. Most metals' empty p shells aren't projected on, so their neighbours' counts and shares take in part of that weight.", "The d shell of Y is wide enough to take in part of the neighbours' states, so its weight in the filled states and at the Fermi level can be too high.", "These states are calculated without spin–orbit coupling, which would split Sn 5p and Te 5p."], "values": {"filled_shells": {"Y 4d": {"electrons_per_atom": 1.9, "centre_eV": null, "lower_mark_eV": null, "upper_mark_eV": -0.6}, "Sn 5s": {"electrons_per_atom": 1.8, "centre_eV": -6.33, "lower_mark_eV": -10.2, "upper_mark_eV": -0.7}, "Sn 5p": {"electrons_per_atom": 2.0, "centre_eV": null, "lower_mark_eV": null, "upper_mark_eV": -1.6}, "Te 5s": {"electrons_per_atom": 1.8, "centre_eV": -11.17, "lower_mark_eV": -12.0, "upper_mark_eV": -8.1}, "Te 5p": {"electrons_per_atom": 4.4, "centre_eV": -2.54, "lower_mark_eV": -5.3, "upper_mark_eV": -0.8}}, "states_at_the_fermi_level_per_eV_per_atom": 0.41, "mean_states_per_eV_per_atom_in_ranges_from_the_fermi_level": {"−1.5 to 0 eV": 0.58, "−0.3 to 0 eV": 0.49, "0 to 0.3 eV": 0.32, "0 to 1.5 eV": 0.12}, "shares_at_the_fermi_level_percent": {"Te 5p": 60, "Sn 5s": 19, "Y 4d": 9, "Sn 5p": 8, "Te 5s": 2, "the rest": 3}, "states_at_the_fermi_level_per_eV_per_atom_of_its_element": {"Y 4d": 0.26, "Sn 5s": 0.27, "Sn 5p": 0.12, "Te 5s": 0.011, "Te 5p": 0.43}}, "structure": {"cell": {"a": 4.246, "b": 14.407, "c": 14.622}, "sites": [["Y", "4c", 0, 0.1085, 0.25], ["Sn", "8f", 0, 0.365, 0.0638], ["Te", "4a", 0, 0, 0], ["Te", "4c", 0, 0.457, 0.25], ["Te", "8f", 0, 0.2824, 0.6281]], "relaxed_in": "r²SCAN+rVV10", "starting_structure": "a calculated one from the Alexandria database"}, "ground_state": {"method": "r²SCAN+rVV10", "program": "our DFT code", "energy_above_hull_meV_per_atom": 86, "magnetic_order": "none"}, "notes_on_the_results": {"notes": ["Part of Y 4d lies far down, among the s bands, which pull its lower mark down to −9.1 eV, and can pull its centre too, which comes out at −2.73 eV, so neither is given as a value.", "Part of Sn 5p lies far down, among the s bands, which pull its lower mark down to −11.3 eV, and can pull its centre too, which comes out at −4.28 eV, so neither is given as a value.", "Within 1.5 eV of the Fermi level the density of states, per eV and atom and averaged over about 0.1 eV, is highest (0.92) at −1.40 eV. Unaveraged, it is under 0.002, as in a gap or a very light band, from about +0.83 to +1.08 eV."]}, "run_times": {"this_property": ["Our DFT code, r²SCAN+rVV10 single point with density of states (14 atoms, 243 k-points, 1,280-point k-mesh for the density of states): 2.7 min on 16 vCPUs (Intel Xeon)."]}}